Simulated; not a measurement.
{"formula": "Ca2CuO3", "space_group": "Immm", "property": "sound speeds, the Debye temperature, and rough estimates of the thermal conductivity", "method": {"name": "Christoffel's equation for sound, starting from the crystal as relaxed in PBE+D3", "program": "dft", "run_in": "PBE+D3", "by_quantity": ["Debye temperature, longitudinal speed of sound, transverse speed of sound: PBE+D3, from the elastic constants"], "in_general": "The elastic constants, from strained cells in the ground state's own method, give the speeds and the Debye temperature. Cahill's model gives the conductivity of a glass, and Slack's formula a rough one for the crystal, with no scattering calculated and the anharmonicity guessed from Poisson's ratio. In our test on 51 measured crystals, with r²SCAN's elastic constants, Slack's was typically off by a factor of 2.6, either way. The ground state's own program gives the stresses. Our own scripts fit the elastic constants to them, and apply the published formulas."}, "values": {"longitudinal_sound_speed_of_a_polycrystal_in_km/s": 6.97, "shear_sound_speed_of_a_polycrystal_in_km/s": 3.95, "Debye_mean_of_the_sound_speeds_in_km/s": 4.3, "highest_sound_speed_in_any_direction_in_km/s": 8.31, "lowest_sound_speed_in_any_direction_in_km/s": 3.05, "acoustic_impedance_of_a_polycrystal_in_MRayl": 29.9, "Debye_temperature_from_the_elastic_constants_in_K": 554, "least_lattice_thermal_conductivity_at_300_K_by_Cahill's_model_in_W/(m_K)": 1.25, "lattice_thermal_conductivity_at_300_K_by_Slack's_formula_in_W/(m_K)": 16.5}, "structure": {"cell": {"a": 3.234, "b": 3.795, "c": 12.096}, "sites": [["Ca", "4i", 0, 0, 0.3506], ["Cu", "2a", 0, 0, 0], ["O", "2d", 0.5, 0, 0.5], ["O", "4i", 0, 0, 0.161]], "relaxed_in": "PBE+D3", "starting_structure": "a measured one from the Crystallography Open Database"}, "notes_on_the_results": {"notes": ["Sound, from the elastic constants by the DFT code's PBE+D3: in a polycrystal 6.97 km/s lengthwise and 3.95 in shear, from a bulk modulus of 119 GPa, a shear modulus of 66.9 GPa and a density of 4.29 g/cm³. Its acoustic impedance is 29.9 MRayl.", "The three waves' speeds in km/s are 6.52, 3.25 and 3.05 along a; 7.87, 4.92 and 3.05 along b; 7.93, 4.92 and 3.25 along c. Over all directions they range from 3.05 to 8.31.", "Debye temperature: 554 K, from a mean speed of 4.30 km/s, which is over the single crystal's directions and weights the slowest waves most.", "Cahill's model gives 1.25 W/(m K) at 300 K for the conductivity that its lattice would have as a glass, which is roughly the least that it could have.", "Slack's formula gives 16 W/(m K) at 300 K, for 6 atoms in the primitive cell and a Grüneisen parameter of 1.56, which is only guessed from Poisson's ratio, 0.26. No scattering of phonons was calculated."]}, "run_times": {"this_calculation": ["PBE+D3 relaxation in a fixed cell for the elastic constants, 9 runs (12 atoms, 12×12×12 k-mesh, spin-polarised): from 69 s to 3.1 min (both of those: 4 steps) on 16 vCPUs, summing to 18 min."]}}